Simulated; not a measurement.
{"formula": "Sc4GaTe3", "space_group": "P2/c", "property": "plasma frequency and Fermi velocity", "method": {"name": "r²SCAN", "program": "The DFT code and BoltzTraP2 26.3.1", "known_error": "In our tests on 28 metals, its plasma frequencies missed the measured ones by 13% in the median and were mostly too high, most of all in the magnets Fe and FeSn, at 1.7 and 2.6 times the measured."}, "notes": ["BoltzTraP2 interpolated the bands from 427 irreducible k-points. The sums over the Fermi surface are at 300 K, without spin–orbit coupling. The plasma frequency is Drude's, unscreened. All electrons are taken to have one mean free path λ, which isn't calculated. Correlations that make electrons heavier are left out."], "values": {"plasma_frequency_eV": 2.81, "rms_fermi_velocity_1e5_m_per_s": 4.59, "resistivity_times_mean_free_path_1e-16_ohm_m2": 29.2, "lowest_plasma_frequency_eV": 2.6, "highest_plasma_frequency_eV": 2.97, "resistivity_times_mean_free_path_along_best_axis_1e-16_ohm_m2": 26.7, "resistivity_times_mean_free_path_along_worst_axis_1e-16_ohm_m2": 33.1}, "structure": {"cell": {"a": 7.154, "b": 8.25, "c": 7.089, "beta": 109.28}, "sites": [["Sc", "4g", 0.224, 0.1134, 0.0022], ["Sc", "4g", 0.231, 0.3491, 0.4777], ["Ga", "2e", 0, 0.1197, 0.25], ["Te", "2e", 0, 0.6211, 0.25], ["Te", "2f", 0.5, 0.38, 0.25], ["Te", "2f", 0.5, 0.8759, 0.25]], "relaxed_in": "r²SCAN", "starting_structure": "a calculated one from the Alexandria database"}, "ground_state": {"method": "r²SCAN", "program": "dft", "energy_above_hull_meV_per_atom": 29, "magnetic_order": "none"}, "notes_on_the_results": {"notes": ["The plasma frequency is 2.97 eV at 7° from the normal to the ab plane, 2.85 at 7° from a and 2.60 along b, with a root mean square of 2.81. On their own k-mesh, these sums have 0.35 states per eV and atom at the Fermi level.", "The resistivity times λ is 26.7 × 10⁻¹⁶ Ω m² at 9° from the normal to the ab plane, 28.6 at 9° from a and 33.1 along b, with a harmonic mean of 29.2."]}, "run_times": {"this_property": ["r²SCAN single point with band energies, 5 runs (16 atoms, 120 k-points): from 11 s (bands at 63 k-points) to 55 s (bands at 320 k-points) on 16 vCPUs (AMD EPYC), summing to 3.1 min.", "BoltzTraP2, band interpolation and Boltzmann transport, 3 runs (16 atoms, 7 bands): from 2 s (63 irreducible k-points) to 3 s (427 irreducible k-points) on 4 vCPUs (AMD EPYC), summing to 7 s.", "Together these used 50 vCPU-minutes."]}}